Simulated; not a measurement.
{"formula": "SrAgO2", "space_group": "C2/m", "property": "lattice thermal conductivity", "of": {"temperature_K": 600}, "method": {"name": "the phonons' Boltzmann equation with three-phonon, four-phonon and isotope scattering, and wave-like tunnelling between branches, on forces from r²SCAN", "program": "The DFT code, phono3py 4.13 and FourPhonon 1.3, with our own scripts for the force constants", "known_error": "In our test of r²SCAN near 300 K on 7 crystals with such strongly damped phonons, it was typically a factor of 1.4 from the measured value, and mostly too low."}, "notes": ["The crystal is taken as perfectly ordered, and any mixing of its elements on one kind of site, as in a solid solution, would usually lower the conductivity, and greatly if their masses differ widely.", "The conductivity is a mean over directions, for the perfect lattice as it is at 0 K, whether or not that survives to this temperature.", "The force constants were fitted to the forces in 178 randomly displaced supercells, with Born charges found by perturbation theory with r²SCAN.", "The strongest bonds set the cubic forces' share, which says little of a loosely held atom.", "The carriers' medians are weighted by the heat that each mode carries, and that of the free path needn't be the product of the other two. These medians follow whichever modes still carry the heat, so more scattering can raise them.", "Branches are counted from the lowest at each wavevector.", "The phonons' mesh has 1,050 wavevectors, and a listed mode's share of the heat is that of all its equivalent wavevectors together. The modes nearest Γ also stand for the longer waves that the mesh misses, so their shares, and those of the lowest frequencies, depend on the mesh.", "Tunnelling between branches is in the conductivity, and is left out of the shares of the heat and of the medians.", "An element's sites are numbered in the order in which the structure lists them.", "Wavevectors q are in the reciprocal axes of the conventional cell."], "caution": "Some of these results are doubtful; see the notes after them.", "structure": {"cell": {"a": 7.23, "b": 9.511, "c": 3.586, "beta": 90.76}, "sites": [["Ag", "2a", 0, 0, 0], ["Ag", "2b", 0, 0.5, 0], ["Sr", "4f", 0.25, 0.25, 0.5], ["O", "4g", 0, 0.2168, 0], ["O", "4i", 0.2488, 0, 0.2821]], "relaxed_in": "r²SCAN", "starting_structure": "a calculated one from the Materials Project"}, "values": {"conductivity_W_per_m_K": 2.7, "conductivity_by_axis_W_per_m_K": {"a": 3.2, "b": 2.5, "c": 2.4}, "isotopically_pure_conductivity_W_per_m_K": 2.7, "conductivity_in_100_nm_grains_W_per_m_K": 2.2, "conductivity_by_axis_within_one_100_nm_grain_W_per_m_K": {"a": 2.7, "b": 2.1, "c": 2.0}, "frequency_below_which_heat_is_carried_in_100_nm_grains_cm-1": {"50%": 72, "90%": 293}, "percent_of_heat_by_the_lowest_three_branches_in_100_nm_grains": 54, "lattice_thermal_diffusivity_mm2_per_s": 1.0, "isochoric_heat_capacity_MJ_per_m3_K": 2.58, "heat_carriers": {"median_free_path_nm": 7.5, "median_speed_km_per_s": 2.0, "median_lifetime_ps": 4.5, "percent_of_heat_capacity_that_carries_half_the_heat": 2.3}, "frequency_below_which_heat_is_carried_cm-1": {"50%": 57, "90%": 184}, "percent_of_heat_by_frequency_cm-1": {"0 to 50": 42, "50 to 100": 29, "100 to 150": 15, "150 to 200": 5, "200 to 250": 0, "250 to 300": 1, "300 to 350": 3, "over 350": 5}, "percent_of_heat_by_branch": {"1": 21, "2": 22, "3": 19, "4": 6, "5": 3, "6": 4, "7 to 24": 26}, "modes_that_carry_the_most_heat": [{"branch": 3, "at": "q = (0, 0, 1/15)", "equivalent_wavevectors": 2, "frequency_cm-1": 27, "speed_km_per_s": 4.1, "lifetime_ps": 35, "percent_of_heat": 2.6}, {"branch": 1, "at": "q = (1/7, 0, 0)", "equivalent_wavevectors": 2, "frequency_cm-1": 17, "speed_km_per_s": 2.6, "lifetime_ps": 68, "percent_of_heat": 2.4}, {"branch": 2, "at": "q = (0, 1/5, 0)", "equivalent_wavevectors": 2, "frequency_cm-1": 19, "speed_km_per_s": 2.7, "lifetime_ps": 56, "percent_of_heat": 2.1}, {"branch": 3, "at": "q = (1/7, 0, 0)", "equivalent_wavevectors": 2, "frequency_cm-1": 30, "speed_km_per_s": 4.4, "lifetime_ps": 22, "percent_of_heat": 2.1}, {"branch": 3, "at": "q = (1/7, 1/5, 0)", "equivalent_wavevectors": 4, "frequency_cm-1": 47, "speed_km_per_s": 4.5, "lifetime_ps": 9.2, "percent_of_heat": 1.6}, {"branch": 1, "at": "q = (0, 0, 1/15)", "equivalent_wavevectors": 2, "frequency_cm-1": 13, "speed_km_per_s": 2.1, "lifetime_ps": 72, "percent_of_heat": 1.5}, {"branch": 1, "at": "q = (0, 1/5, 0)", "equivalent_wavevectors": 2, "frequency_cm-1": 14, "speed_km_per_s": 2.0, "lifetime_ps": 72, "percent_of_heat": 1.5}, {"branch": 3, "at": "q = (0, 1/5, 1/15)", "equivalent_wavevectors": 4, "frequency_cm-1": 42, "speed_km_per_s": 4.2, "lifetime_ps": 9.4, "percent_of_heat": 1.4}], "heat_capacity_weighted_anharmonic_linewidth_percent_of_frequency": 4.5, "cubic_forces_at_classical_thermal_displacements_percent_of_harmonic": 29, "four_phonon_percent_of_heat_carrying_phonons_scattering": 14, "tunnelling_percent_of_conductivity": 11}, "ground_state": {"method": "r²SCAN", "program": "dft", "energy_above_hull_meV_per_atom": 14, "magnetic_order": "none"}, "notes_on_the_results": {"notes": ["The conductivity would be 18% higher without four-phonon scattering, and 1% lower in the relaxation-time approximation.", "Our own correction for the longest sound waves, which phono3py's mesh samples poorly, gives 10% of the conductivity.", "The grains' walls are taken to scatter every phonon. The conductivity in grains includes 0.30 W/(m K) of tunnelling, which was calculated again with the walls' scattering added to the modes' widths. The values by axis within one grain include tunnelling.", "Tunnelling isn't calculated again for the mean values without four-phonon scattering and with one isotope of each element, but is held at 0.29 W/(m K).", "By the fitted force constants, the lowest optical mode at Γ is 61 cm⁻¹, with 57% of its kinetic energy on Sr, 28% on Ag (23% on Ag2) and 15% on O (13% on O2); and the lowest mode of the waves that double the cell, at q = (1, 0, 1/2), is 43 cm⁻¹, moving the atoms mostly along c, with 80% of its kinetic energy on Ag (71% on Ag2) and 13% on Sr. A mode can be low because its atoms are heavy, so these shares needn't show which atom is held most loosely.", "At 600 K its phonons are strongly damped. Heat then also shifts their frequencies, which is left out, and can change the value by a third or more.", "A separate calculation of its harmonic spectrum, by frozen waves, found no imaginary mode at its own wavevectors.", "The remaining notes are on the crystal's structure and ground state.", "The crystal lies 14 meV per atom above another structure of this formula, one built by analogy with a form of CaAgO₂, in space group P4/mmm.", "At its size, the gap in r²SCAN is typically 20 to 40% too narrow, by our tests, and can be under half the real one."]}, "run_times": {"this_property": ["Drawing of randomly displaced supercells: 1 s on 4 vCPUs (AMD EPYC).", "r²SCAN single point, 130 runs: from 18 s (24 atoms, 18 k-points) to 82 s (40 atoms, 10 k-points) on 4 vCPUs (Intel Xeon), summing to 73 min.", "r²SCAN single point, 52 runs: from 8 s (40 atoms, 12 k-points) to 51 s (40 atoms, 32 k-points) on 16 vCPUs, summing to 13 min.", "r²SCAN DFPT permittivity and Born charges with their ground state (8 atoms, 216 k-points, 864-point k-mesh for the density and further k-points of its own for the field's response): 1.9 min on 16 vCPUs (Intel Xeon).", "phono3py and FourPhonon, phonon Boltzmann transport with three-phonon scattering and randomly sampled four-phonon processes, after a fit of force constants to given forces (8 atoms, 1,050 three-phonon q-points): 5.0 min on 16 vCPUs (AMD EPYC).", "Together these used 10 vCPU-hours."]}}